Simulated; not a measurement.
{"formula": "K3AlF6", "space_group": "Fm-3m", "property": "band gap under pressure", "method": {"name": "r²SCAN, from cells of slightly less and more volume with the shape and atoms relaxed, at 0 K", "program": "dft", "known_error": "In our tests of r²SCAN on nine mostly stiff crystals without moments, the gap's dE/d ln V was on average 1.0 eV from the measured one and its dE/dP 7 meV per GPa, though a soft crystal's error per GPa can be many times that."}, "notes": ["The remaining notes are on the crystal's structure and ground state.", "A real form can lie above another if it is made at high pressure or temperature. DFT can also misrank two forms, as r²SCAN puts rutile above anatase, and hcp Co above bcc.", "The gap of a halide in r²SCAN is typically 25 to 35% too narrow, by our tests."], "caution": "The crystal's structure or ground state is in some doubt; see the notes after the results.", "structure": {"cell": {"a": 8.546}, "sites": [["K", "4a", 0, 0, 0], ["K", "8c", 0.25, 0.25, 0.25], ["Al", "4b", 0.5, 0.5, 0.5], ["F", "24e", 0.2885, 0, 0]], "relaxed_in": "r²SCAN", "starting_structure": "a calculated one from the Materials Project"}, "values": {"gap_slope_with_pressure_meV_per_GPa": 129, "gap_slope_with_log_volume_eV": -6.01, "least_direct_gap_slope_with_log_volume_eV": -6.01, "hydrostatic_bulk_modulus_GPa": 46.4}, "ground_state": {"method": "r²SCAN", "program": "dft", "energy_above_hull_meV_per_atom": 18, "band_gap_eV": 7.42, "magnetic_order": "none"}, "notes_on_the_results": {"notes": ["With 2% less and more volume (steps of 0.02 in ln V), and the shape and atoms relaxed, the pressure changes by +0.98 and −0.88 GPa, which is a bulk modulus of 46.4 GPa.", "The r²SCAN gap changes by +121 meV when squeezed and by −119 meV when stretched, so dE/d ln V is −6.01 eV and dE/dP is 129.4 meV per GPa.", "The gap stays direct, so the least direct gap has nearly the same slope.", "The remaining notes are on the crystal's structure and ground state.", "The crystal lies 18 meV per atom above another structure of this formula, one from the Materials Project in space group I4/m."]}, "run_times": {"this_property": ["r²SCAN relaxation in a fixed cell (10 atoms, 6×6×6 k-mesh, 1 step): 5 s on 16 vCPUs (Intel Xeon).", "r²SCAN relaxation in a fixed cell, 2 runs (10 atoms, 6×6×6 k-mesh, 3 steps): 12 s each on 4 vCPUs (AMD EPYC).", "r²SCAN single point with band energies, 3 runs (10 atoms, 4×4×4 k-mesh, bands at 22 k-points): 7 to 9 s each on 4 vCPUs (AMD EPYC), summing to 23 s.", "Together these used 4.5 vCPU-minutes."]}}